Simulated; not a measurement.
{"formula": "SrCuZnF6", "space_group": "C2", "property": "relaxed structure and formation energy", "method": {"name": "r²SCAN+U (U = 3 eV on Cu)", "program": "dft", "known_error": "On oxides, oxysalts and halides of mono- and divalent Cu in our tests, each left out of the fit of its elements' energies, it missed measured formation enthalpies by 0.02 eV per atom on average. Its competing phases and elements may have used one too. Put on one zero, their energies agreed within 0.13 meV per atom in nine of ten, but about one magnetic run in fifty ended in another state."}, "notes": ["A learned potential took the relaxation's first steps, and DFT finished it. No distortion of lower symmetry was looked for, except any that an order of spins or orbitals brings, so the crystal may be unstable against one.", "The hull is built from a list of measured and predicted phases of these elements, in the same method. Most of those were relaxed by a learned potential and then loosely by DFT, which in a few left the potential's cell as it was.", "The energies of the metals with a U, and of O₂, F₂ and Cl₂, each have a shift that is fitted to measured formation enthalpies.", "A label such as F1 counts that element's sites, in the structure's order.", "The formation energy is relative to fcc Sr (ferromagnetic in r²SCAN, unlike the real metal; the moments lower that metal by about 8 meV per Sr atom), Cu's fitted energy, hcp Zn and F₂'s fitted energy.", "Our list of phases has no other structure of this formula, so none was compared.", "In our tests on five chlorides and bromides, the gap in r²SCAN with a U was up to 1.5 eV too narrow. We have tested no fluoride, whose gap may be several eV too narrow.", "r²SCAN+U can choose the wrong magnetic order, or give one to a crystal that really has none.", "With a U, an order of the d orbitals can distort a crystal far more than it really does."], "caution": "Some of these results are doubtful; see the notes after them.", "structure": {"cell": {"a": 5.2, "b": 9.335, "c": 5.226, "beta": 91.45}, "sites": [["Sr", "2a", 0, 0, 0], ["Cu", "2b", 0, 0.3339, 0.5], ["Zn", "2b", 0, 0.6641, 0.5], ["F", "4c", 0.1378, 0.5054, 0.2837], ["F", "4c", 0.1861, 0.1854, 0.2739], ["F", "4c", 0.1916, 0.8229, 0.2988]], "relaxed_in": "r²SCAN+U (U = 3 eV on Cu)", "before_relaxation": {"source": "a calculated one from the Alexandria database", "space_group": "P312", "cell": {"a": 5.388, "c": 5.244}, "sites": [["Sr", "1a", 0, 0, 0], ["Cu", "1d", "1/3", "2/3", 0.5], ["Zn", "1f", "2/3", "1/3", 0.5], ["F", "6l", 0.0016, 0.365, 0.7157]]}}, "values": {"formation_energy_eV_per_atom": -2.89, "energy_above_hull_meV_per_atom": 33, "band_gap_eV": 2.87, "gap_is_direct": false, "least_direct_gap_eV": 2.9, "density_g_per_cm3": 4.33, "volume_Å3_per_atom": 14.09, "magnetic_order": "ferromagnetic", "kind_of_order_is_decided_in_this_method": false, "net_moment_μB_per_formula_unit": 1.0, "dimensions_of_bonding": 3, "is_polar": true, "nearest_neighbours_Å": {"Cu–F": 1.9, "Zn–F": 2.0, "Sr–F": 2.43}, "neighbours": {"Sr": "6 F (4 at 2.43 and 2 at 2.47 Å) [SrF₆ octahedron, angles 86 to 96°]", "Cu": "6 F (2 at 1.90, 2 at 2.08 and 2 at 2.10 Å) [CuF₆ octahedron, uneven bonds, angles 80 to 96°]", "Zn": "6 F (2 at 2.00, 2 at 2.01 and 2 at 2.09 Å) [ZnF₆ octahedron, angles 80 to 96°]", "F1": "1 Zn at 2.01 Å, 1 Cu at 2.10 Å (Zn–F–Cu 97°) and 1 Sr at 2.43 Å", "F2": "1 Zn at 2.00 Å, 1 Cu at 2.08 Å (Zn–F–Cu 97°) and 1 Sr at 2.43 Å", "F3": "1 Cu at 1.90 Å, 1 Zn at 2.09 Å (Cu–F–Zn 100°) and 1 Sr at 2.47 Å"}, "shortest_distances_of_other_pairs_Å": {"Cu–Zn": 3.04, "Sr–Zn": 3.95, "Sr–Cu": 3.96}, "lowest_mixture_of_other_formulas": [{"formula": "SrCuF4", "space_group": "I4/mcm", "share_of_atoms": 0.667, "formation_energy_eV_per_atom": -3.081, "structure_is_from": "the Materials Project"}, {"formula": "ZnF2", "space_group": "P4_2/mnm", "share_of_atoms": 0.333, "formation_energy_eV_per_atom": -2.605, "structure_is_from": "the Materials Project"}], "energy_above_that_mixture_meV_per_atom": 33}, "notes_on_the_results": {"notes": ["The lowest orders that were compared lie within 1 meV per magnetic atom of each other, so in this method the crystal would order only below about 10 K, if at all, unless other pairs of spins couple more strongly.", "The crystal's relaxation began in space group P312 with 9 atoms in the primitive cell, and didn't keep that symmetry.", "Through its 6 F, Sr shares corners with 6 Cu and 6 Zn. Through its 6 F, Cu shares edges with 3 Zn, and corners with 6 Sr. Through its 6 F, Zn shares edges with 3 Cu, and corners with 6 Sr.", "The magnetic order is undecided, since the lowest states are too close to rank with confidence.", "The gap depends on the order: in r²SCAN+U and on the same k-points, another state, with opposed spins and no net moment, has a gap that is 0.05 eV wider.", "Occupations of the d shells' natural orbitals, out of 1 for each spin, with U = 3 eV on Cu: Cu, majority 1.00 × 3, 0.99 × 2 and minority 1.00 × 4, 0.18.", "The electrons with a U may settle in several states, and this is the lowest that a search found in this cell. The orbitals with a U have less symmetry than the starting structure, and the atoms were free to follow.", "The band gap is indirect, from the zone-boundary point k = (0, 0, 0.5) to a point near k = (0.44, 0, 0.38). Both edges of the gap belong to the minority spin. The least direct gap within one spin lies at a point near k = (0.37, 0.01, 0.48). Here k is in the reciprocal axes of the conventional cell."]}, "run_times": {"relaxation_and_ground_state": ["The learned potential PET-MAD, first guess at the structure, which DFT may not use (9 atoms): 11 s on 4 vCPUs (AMD EPYC).", "r²SCAN+U single point (9 atoms, 81 k-points, spin-polarised): 26 s on 4 vCPUs (AMD EPYC).", "r²SCAN+U search for the lowest filling of the orbitals, 3 runs (9 atoms, 3×3×3 k-mesh, spin-polarised, light settings): 9 to 35 s each on 4 vCPUs (AMD EPYC), summing to 68 s.", "r²SCAN+U single point, 18 runs: from 7 s (9 atoms, 45 k-points, light settings) to 24 s (18 atoms, 30 k-points, spin-polarised, light settings) on 4 vCPUs (AMD EPYC), summing to 5.2 min.", "r²SCAN+U relaxation (9 atoms, 81 k-points, spin-polarised, 7 steps): 34 s on 4 vCPUs (AMD EPYC).", "r²SCAN+U relaxation, 5 runs (spin-polarised): from 16 s (9 atoms, 81 k-points, 6 steps) to 30 s (18 atoms, 144 k-points, 2 steps) on 16 vCPUs (AMD EPYC), summing to 1.7 min.", "r²SCAN+U single point with band energies, 3 runs (9 atoms, 288 k-points, spin-polarised): from 17 s (bands at 17 k-points) to 29 s (bands at 152 k-points) on 16 vCPUs (AMD EPYC), summing to 67 s.", "Together these used 75 vCPU-minutes."]}}